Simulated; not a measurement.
{"formula": "Fe2Rh6B", "space_group": "Fm-3m", "property": "relaxed structure and formation energy", "method": {"name": "r²SCAN", "program": "dft", "known_error": "On magnetic metals in our tests, it missed measured formation enthalpies by 0.08 eV per atom and volumes by 2% on average. Its competing phases and elements may have used any of our builds. Put on one zero, their energies agreed within 0.13 meV per atom in nine of ten, but about one magnetic run in fifty ended in another state."}, "notes": ["A learned potential took the relaxation's first steps, and DFT finished it. No distortion of lower symmetry was looked for, except any that an order of spins or orbitals brings, so the crystal may be unstable against one.", "The hull is built from a list of measured and predicted phases of these elements, in the same method. Most of those were relaxed by a learned potential and then loosely by DFT, which in a few left the potential's cell as it was.", "In our tests the cohesive energies of 22 transition metals missed by 0.4 eV per atom on average, and a compound carries its elements' errors in proportion.", "The states at the Fermi level are averaged over about 0.1 eV.", "The formation energy is relative to ferromagnetic bcc Fe, fcc Rh and α-rhombohedral B.", "Our list of phases has no other structure of this formula, so none was compared.", "r²SCAN puts the magnetic metals Cr, Fe and Co too low in energy beside many of their compounds, so one that has been made can seem unstable, most of all where that element is among its competing phases. In our tests, the formation energies of CoSb, Co₂P, Zr₂Co, HfCo₂, FeGe, FeSi and Cr₃Si lay about 0.1 to 0.2 eV per atom above measured ones, but those of Pt's alloys with Cr or Fe (CrPt₃, FePt, FePt₃ and Fe₃Pt) lay about as far below.", "r²SCAN can give a metal moments that are too large, or that the real one lacks, and can choose the wrong order."], "structure": {"cell": {"a": 7.784}, "sites": [["Fe", "8c", 0.25, 0.25, 0.25], ["Rh", "24e", 0.2586, 0, 0], ["B", "4a", 0, 0, 0]], "relaxed_in": "r²SCAN", "before_relaxation": {"source": "a calculated one from the Alexandria database", "space_group": "Fm-3m", "cell": {"a": 7.855}, "sites": [["Fe", "8c", 0.25, 0.25, 0.25], ["Rh", "24e", 0.2588, 0, 0], ["B", "4a", 0, 0, 0]]}}, "values": {"formation_energy_eV_per_atom": -0.181, "energy_above_hull_meV_per_atom": 30, "cohesive_energy_eV_per_atom": 5.53, "band_gap_eV": 0.0, "states_at_fermi_level_per_eV_per_atom": 0.61, "unenhanced_sommerfeld_coefficient_mJ_per_K2_per_mol_of_atoms": 1.43, "density_g_per_cm3": 10.42, "volume_Å3_per_atom": 13.1, "magnetic_order": "ferromagnetic", "kind_of_order_is_decided_in_this_method": true, "net_moment_μB_per_formula_unit": 9.14, "dimensions_of_bonding": 3, "is_polar": false, "nearest_neighbours_Å": {"Rh–B": 2.01, "Fe–Rh": 2.75}, "neighbours": {"Fe": "12 Rh at 2.75 Å [cuboctahedron]", "Rh": "1 B at 2.01 Å, 8 Rh (4 at 2.66 and 4 at 2.85 Å) and 4 Fe at 2.75 Å", "B": "6 Rh at 2.01 Å [BRh₆ octahedron]"}, "shortest_distances_of_other_pairs_Å": {"Fe–Fe": 3.89}, "lowest_mixture_of_other_formulas": [{"formula": "FeRh", "space_group": "Pm-3m", "share_of_atoms": 0.37, "formation_energy_eV_per_atom": -0.235, "structure_is_from": "the Materials Project"}, {"formula": "Rh2B", "space_group": "P2_1/m", "share_of_atoms": 0.333, "formation_energy_eV_per_atom": -0.316, "structure_is_from": "our own calculations"}, {"formula": "FeRh7", "space_group": "Fm-3m", "share_of_atoms": 0.296, "formation_energy_eV_per_atom": -0.065, "structure_is_from": "Alexandria"}], "energy_above_that_mixture_meV_per_atom": 30}, "run_times": {"relaxation_and_ground_state": ["The learned potential PET-OMat, first guess at the structure, which DFT may not use (9 atoms): 9 s on 4 vCPUs (Intel Xeon).", "r²SCAN single point, 8 runs (9 atoms): from 6 s (7×7×7 k-mesh, light settings) to 12 s (9×9×9 k-mesh, spin-polarised) on 4 vCPUs (AMD EPYC), summing to 65 s.", "r²SCAN single point, 6 runs (spin-polarised): from 7 s (18 atoms, 256 k-points, light settings) to 32 s (36 atoms, 128 k-points, light settings) on 16 vCPUs (AMD EPYC), summing to 89 s.", "r²SCAN relaxation, 2 runs (spin-polarised): 9 s (9 atoms, 7×7×7 k-mesh, 6 steps) and 23 s (18 atoms, 150 k-points, 5 steps) on 16 vCPUs (AMD EPYC).", "r²SCAN single point with band energies (9 atoms, 9×9×9 k-mesh, bands at 72 k-points, spin-polarised): 9 s on 16 vCPUs (AMD EPYC).", "Together these used 40 vCPU-minutes."]}}